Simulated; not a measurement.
{"formula": "Sc2RuPtGa4", "space_group": "Amm2", "property": "orbital make-up of the electronic states", "method": {"name": "r²SCAN, with Löwdin's projections of the states", "program": "our DFT code", "known_error": "In our tests on 61 crystals, our DFT code and VASP agreed within 0.05 eV on a centre and 1 point on a share nine times in ten, but another choice of orbitals often changes a share by 10 to 60% of itself, and typically moves a centre by 0.1 eV, or by 0.3 for an early metal's d and 0.7 for a metal's p."}, "notes": ["Our DFT code projects the states on free atoms' orbitals, made orthogonal by Löwdin's method, and our own script averages over energy, so counts and shares are approximate.", "A shell's centre is the mean energy of the middle 80% of its filled states, over all its element's atoms, and its marks are the means around their 10% and 90% points. Its count includes its share of the bonds, so a formally empty shell has one too.", "Energies are from the Fermi level, and states are counted down to −12 eV, or −17 for Sc 3d, Ga 4s and Ga 4p. A shell may have gaps between its marks, so its centre is a mean and needn't be a level. Weight in a distant band can pull a mark far out, and the centre too.", "Densities of states are of both spins, and are converged to about 5%, except beside narrow peaks and in dips. Those at the Fermi level are averaged over about 0.1 eV, so beside a steep edge they take in its tail.", "The rest of the states lies in shells that aren't named, such as most elements' outer s, or in no orbital, as between the atoms. Most metals' empty p shells aren't projected on, so their neighbours' counts and shares take in part of that weight.", "The d shell of Sc is wide enough to take in part of the neighbours' states, so its weight in the filled states and at the Fermi level can be too high.", "These states are calculated without spin–orbit coupling, which would split Pt 5d."], "structure": {"cell": {"a": 6.566, "b": 4.221, "c": 9.69}, "sites": [["Sc", "2a", 0, 0, 0], ["Sc", "2b", 0.5, 0, 0.1635], ["Ru", "2a", 0, 0, 0.2805], ["Pt", "2b", 0.5, 0, 0.8761], ["Ga", "4c", 0.1976, 0, 0.7091], ["Ga", "4c", 0.2981, 0, 0.4459]], "relaxed_in": "r²SCAN", "starting_structure": "a calculated one from the Open Quantum Materials Database"}, "values": {"filled_shells": {"Sc 3d": {"electrons_per_atom": 1.7, "centre_eV": -2.1, "lower_mark_eV": -6.1, "upper_mark_eV": -0.2}, "Ru 4d": {"electrons_per_atom": 7.5, "centre_eV": -2.02, "lower_mark_eV": -4.1, "upper_mark_eV": -0.6}, "Pt 5d": {"electrons_per_atom": 8.9, "centre_eV": -3.98, "lower_mark_eV": -5.6, "upper_mark_eV": -2.1}, "Ga 4s": {"electrons_per_atom": 1.1, "centre_eV": -6.93, "lower_mark_eV": -9.5, "upper_mark_eV": -2.3}, "Ga 4p": {"electrons_per_atom": 2.3, "centre_eV": -3.32, "lower_mark_eV": -7.6, "upper_mark_eV": -0.6}}, "states_at_the_fermi_level_per_eV_per_atom": 0.62, "mean_states_per_eV_per_atom_in_ranges_from_the_fermi_level": {"−1.5 to 0 eV": 0.62, "−0.3 to 0 eV": 0.58, "0 to 0.3 eV": 0.59, "0 to 1.5 eV": 0.38}, "shares_at_the_fermi_level_percent": {"Sc 3d": 35, "Ga 4p": 30, "Ru 4d": 22, "Pt 5d": 5, "Ga 4s": 3, "the rest": 5}, "states_at_the_fermi_level_per_eV_per_atom_of_its_element": {"Sc 3d": 0.87, "Ru 4d": 1.08, "Pt 5d": 0.23, "Ga 4s": 0.038, "Ga 4p": 0.37}}, "ground_state": {"method": "r²SCAN", "program": "our DFT code", "energy_above_hull_meV_per_atom": 60, "magnetic_order": "none"}, "notes_on_the_results": {"notes": ["Within 1.5 eV of the Fermi level the density of states, per eV and atom and averaged over about 0.1 eV, is highest (0.74) at −1.25 eV. Within 1.5 eV of the Fermi level it is lowest (0.20) at +1.00 eV."]}, "run_times": {"this_property": ["Our DFT code, r²SCAN single point with density of states (8 atoms, 486 k-points, 2,890-point k-mesh for the density of states): 45 s on 16 vCPUs (AMD EPYC)."]}}